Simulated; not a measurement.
{"series": "CH2C(O)CHC(O)O* → CH2C(O)CHCO* + O*, on the clean faces of conductors", "what_changes": "the face", "about": "These values are gathered from the members' own records, and the series may have further members that aren't given here. A pair of members is compared in the methods that have both. The methods disagree on it if two put it in opposite orders, each by more than any stated margin, and it's otherwise too close to tell if one is within that margin. Signs are counted likewise. A percentage is null where the mean size is within the margin. Agreement between methods doesn't show that they're right.", "quantities": [{"quantity": "the reaction's energy, in eV", "methods_and_checks": ["Plane-wave PAW DFT. rev-vdW-DF2 made the structures and vibrations, from starts that learned potentials proposed, and r²SCAN+rVV10, optB88-vdW and RPBE are single points on those structures. optB88-vdW is close kin to rev-vdW-DF2, so their agreement shows little, and RPBE has no dispersion, so it binds large fragments too weakly. A star marks what is adsorbed. Each fragment is alone in its cell on a clean face, where a film that grows is crowded and rough. Energies are electronic, with no zero-point energy unless they say so. Against 9 binding energies of H, O and small molecules on Ru, Rh and Ir, derived from measurements, the mean absolute error was 0.33 eV (29% of the mean size) in rev-vdW-DF2, 0.49 (43%) in r²SCAN+rVV10, 0.33 (29%) in optB88-vdW and 0.29 (25%) in RPBE. In rev-vdW-DF2, all of them were too strong. RPBE's error is mostly that of NH₃ and two alkanes, which it binds too weakly or not at all. In rev-vdW-DF2, 7 differences between them of over 0.2 eV (0.61 on average) were 25% off, and 100% had the right sign. So rev-vdW-DF2 missed our pass mark (0.2 eV and 25%, with differences under 50% off and 85% right in sign). Trends between faces are barely tested. No measured case had a halogen, a precursor or a large ligand, or was on Mo or a compound."], "members": [{"member": "Cu(111)", "rev-vdW-DF2": 1.04, "r²SCAN+rVV10": 1.2, "optB88-vdW": 0.95, "RPBE": 0.68}, {"member": "Pt(111)", "rev-vdW-DF2": 0.17, "r²SCAN+rVV10": 0.05, "optB88-vdW": 0.2, "RPBE": 0.38}, {"member": "Rh(100)", "rev-vdW-DF2": -0.13, "r²SCAN+rVV10": -0.18, "optB88-vdW": -0.08, "RPBE": 0.0}], "agreement": {"margin": 0.05, "all methods but RPBE": {"on_each_member's_sign": {"agree": 2, "disagree": 0, "too_close_to_tell": 1}, "on_each_pair's_order": {"agree": 3, "disagree": 0}}, "all methods": {"on_each_member's_sign": {"agree": 1, "disagree": 0, "too_close_to_tell": 2}, "on_each_pair's_order": {"agree": 3, "disagree": 0}}, "r²SCAN+rVV10 against rev-vdW-DF2": {"on_each_member's_sign": {"agree": 2, "disagree": 0, "too_close_to_tell": 1}, "on_each_pair's_order": {"agree": 3, "disagree": 0}, "mean_difference": -0.00333, "mean_absolute_difference_as_percent_of_the_mean_size": 24.6, "mean_absolute_difference_in_changes_between_members_as_percent_of_their_mean_size": 23.9}, "optB88-vdW against rev-vdW-DF2": {"on_each_member's_sign": {"agree": 3, "disagree": 0}, "on_each_pair's_order": {"agree": 3, "disagree": 0}, "mean_difference": -0.00333, "mean_absolute_difference_as_percent_of_the_mean_size": 12.7, "mean_absolute_difference_in_changes_between_members_as_percent_of_their_mean_size": 12.0}, "RPBE against rev-vdW-DF2": {"on_each_member's_sign": {"agree": 2, "disagree": 0, "too_close_to_tell": 1}, "on_each_pair's_order": {"agree": 3, "disagree": 0}, "mean_difference": -0.00667, "mean_absolute_difference_as_percent_of_the_mean_size": 52.2, "mean_absolute_difference_in_changes_between_members_as_percent_of_their_mean_size": 48.7}}}, {"quantity": "the barrier, as the rise from the reactants to the highest of them, the top and the products, in eV", "methods_and_checks": ["Plane-wave PAW DFT. rev-vdW-DF2 made the structures and vibrations, from starts that learned potentials proposed, and r²SCAN+rVV10, optB88-vdW and RPBE are single points on those structures. optB88-vdW is close kin to rev-vdW-DF2, so their agreement shows little, and RPBE has no dispersion, so it binds large fragments too weakly. A star marks what is adsorbed. Each fragment is alone in its cell on a clean face, where a film that grows is crowded and rough. Energies are electronic, with no zero-point energy unless they say so. Against 15 barriers of small molecules on Ru, Rh, Ir and NiAl, derived from measurements (three are those of functionals that match molecular beams, one of them RPBE), the mean absolute error was 0.41 eV (46% of the mean size) in rev-vdW-DF2, 0.50 (55%) in r²SCAN+rVV10, 0.35 (39%) in optB88-vdW and 0.16 (18%) in RPBE. On average rev-vdW-DF2 put the 7 from the gas 0.56 eV (77%) too low, the 5 splittings on the surface 0.29 eV (31%) too low and the 3 recombinations 0.28 eV (22%) too high. In rev-vdW-DF2, 29 differences between them of over 0.2 eV (0.87 on average) were 58% off, and 86% had the right sign. So rev-vdW-DF2 missed our pass mark (0.2 eV and 25%, with differences under 50% off and 85% right in sign). RPBE met it. Trends between faces are barely tested. No measured case had a halogen, a precursor or a large ligand, or was on Mo or a silicide."], "members": [{"member": "Cu(111)", "rev-vdW-DF2": 1.11, "r²SCAN+rVV10": 1.31, "optB88-vdW": 1.04, "RPBE": 0.91}, {"member": "Pt(111)", "rev-vdW-DF2": 1.23, "r²SCAN+rVV10": 1.21, "optB88-vdW": 1.28, "RPBE": 1.53}, {"member": "Rh(100)", "rev-vdW-DF2": 1.19, "r²SCAN+rVV10": 1.35, "optB88-vdW": 1.19, "RPBE": 1.16}], "agreement": {"margin": 0.05, "all methods but RPBE": {"on_each_member's_sign": {"agree": 3, "disagree": 0}, "on_each_pair's_order": {"agree": 0, "disagree": 2, "too_close_to_tell": 1}}, "all methods": {"on_each_member's_sign": {"agree": 3, "disagree": 0}, "on_each_pair's_order": {"agree": 0, "disagree": 2, "too_close_to_tell": 1}}, "r²SCAN+rVV10 against rev-vdW-DF2": {"on_each_member's_sign": {"agree": 3, "disagree": 0}, "on_each_pair's_order": {"agree": 0, "disagree": 1, "too_close_to_tell": 2}, "mean_difference": 0.113, "mean_absolute_difference_as_percent_of_the_mean_size": 10.8, "mean_absolute_difference_in_changes_between_members_as_percent_of_their_mean_size": 183.3}, "optB88-vdW against rev-vdW-DF2": {"on_each_member's_sign": {"agree": 3, "disagree": 0}, "on_each_pair's_order": {"agree": 2, "disagree": 0, "too_close_to_tell": 1}, "mean_difference": -0.00667, "mean_absolute_difference_as_percent_of_the_mean_size": 3.4, "mean_absolute_difference_in_changes_between_members_as_percent_of_their_mean_size": 100.0}, "RPBE against rev-vdW-DF2": {"on_each_member's_sign": {"agree": 3, "disagree": 0}, "on_each_pair's_order": {"agree": 2, "disagree": 0, "too_close_to_tell": 1}, "mean_difference": 0.0233, "mean_absolute_difference_as_percent_of_the_mean_size": 15.0, "mean_absolute_difference_in_changes_between_members_as_percent_of_their_mean_size": 416.7}}}]}